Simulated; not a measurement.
{"formula": "InGaO3", "space_group": "P6_3/mmc", "property": "electronic permittivity and Born charges", "method": {"name": "HSE06 perturbation theory, with the ions held, on the structure from r²SCAN", "program": "dft", "known_error": "In our tests of HSE06 on 19 crystals without moments, the electronic permittivity was typically 2% from the measured one, and at worst 35% too low."}, "notes": ["The indices and the reflectance, at normal incidence, hold well below the gap and above the vibrations, and the polarisability is by Clausius and Mossotti's relation. A single permittivity is a mean over directions, and the single index and the reflectance follow from the mean electronic permittivity. The principal indices are listed lowest first, and the birefringence is their spread.", "Tensors have x along a and y in the plane of a and b, and a Born tensor is that of the atom at its site's listed position, with a row for each direction of the field. An element's sites are numbered in the structure's order.", "The structure's stability wasn't tested in HSE06.", "The remaining notes are on the crystal's structure and ground state.", "The gap of an oxide of Zn, Cd, In or tetravalent Sn in r²SCAN is often half the real one."], "structure": {"cell": {"a": 3.321, "c": 12.046}, "sites": [["In", "2a", 0, 0, 0], ["Ga", "2c", "1/3", "2/3", 0.25], ["O", "2b", 0, 0, 0.25], ["O", "4f", "1/3", "2/3", 0.0875]], "relaxed_in": "r²SCAN", "starting_structure": "a measured one from the Crystallography Open Database"}, "values": {"electronic_permittivity": 3.86, "refractive_index": 1.96, "principal_refractive_indices": [1.945, 1.973, 1.973], "birefringence": 0.028, "reflectance_below_the_gap": 0.106, "electronic_polarisability_Å3_per_formula_unit": 6.7, "electronic_permittivity_tensor": [[3.89, 0, 0], [0, 3.89, 0], [0, 0, 3.78]], "born_charges_e": [{"site": "In", "mean": 3.32, "tensor": [[3.51, 0, 0], [0, 3.51, 0], [0, 0, 2.95]]}, {"site": "Ga", "mean": 3.16, "tensor": [[2.9, 0, 0], [0, 2.9, 0], [0, 0, 3.68]]}, {"site": "O1", "mean": -2.14, "tensor": [[-2.31, 0, 0], [0, -2.31, 0], [0, 0, -1.78]]}, {"site": "O2", "mean": -2.17, "tensor": [[-2.04, 0, 0], [0, -2.04, 0], [0, 0, -2.42]]}]}, "ground_state": {"method": "r²SCAN", "program": "dft", "energy_above_hull_meV_per_atom": 0, "magnetic_order": "none"}, "run_times": {"this_property": ["HSE06 single point (10 atoms, 54 k-points): 10 s on 16 vCPUs (AMD EPYC).", "HSE06 DFPT permittivity and Born charges with their ground state (10 atoms, 54 k-points, 80-point k-mesh for the field's response in a reduced basis, 16-point k-mesh for the exact exchange in that response): 14 min on 16 vCPUs (AMD EPYC).", "Together these used 3.7 vCPU-hours."]}}